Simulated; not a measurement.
{"formula": "Li3Ni(AsO4)(CO3)", "space_group": "P2_1/m", "property": "band gap", "method": {"name": "HSE06, without phonons or spin–orbit coupling", "program": "dft", "known_error": "In our tests on 44 magnetic insulators of 3d metals, HSE06 missed the measured gap, mostly an edge of absorption, by 0.7 eV on average, and was usually too wide."}, "notes": ["Whether the gap is direct is judged in the zone of the magnetic cell, which is twice as large as the crystal's primitive cell and folds its bands.", "Excitations within a partly filled d shell can absorb light far below this gap.", "The remaining notes are on the crystal's structure and ground state.", "r²SCAN+U can choose the wrong magnetic order, or give one to a crystal that really has none."], "values": {"band_gap_eV": 5.49, "gap_type": "indirect", "least_direct_gap_eV": 5.55, "sizes_of_the_largest_moments_within_atomic_spheres_μB": {"Ni": 1.71}}, "structure": {"cell": {"a": 4.981, "b": 6.474, "c": 8.424, "beta": 94.97}, "sites": [["Li", "2e", 0.2136, 0.25, 0.0989], ["Li", "4f", 0.2524, 0.514, 0.7338], ["Ni", "2e", 0.7923, 0.25, 0.6783], ["C", "2e", 0.6833, 0.25, 0.9656], ["As", "2e", 0.278, 0.25, 0.4156], ["O", "2e", 0.166, 0.25, 0.5974], ["O", "2e", 0.4991, 0.25, 0.8479], ["O", "2e", 0.62, 0.25, 0.4429], ["O", "2e", 0.6183, 0.25, 0.1099], ["O", "2e", 0.93, 0.25, 0.9325], ["O", "4f", 0.1656, 0.0543, 0.2943]], "relaxed_in": "r²SCAN+U (U = 2.4 eV on Ni)", "starting_structure": "a calculated one from the Materials Project"}, "ground_state": {"method": "r²SCAN+U", "program": "dft", "energy_above_hull_meV_per_atom": 61, "band_gap_eV": 4.27, "magnetic_order": "antiferromagnetic"}, "run_times": {"this_property": ["HSE06 single point with band energies (52 atoms, 12 k-points, bands at 6 k-points, spin-polarised): 78 s on 32 vCPUs (Intel Xeon)."]}}